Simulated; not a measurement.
{"formula": "Eu3B2S6", "space_group": "C2/c", "property": "band gap", "method": {"name": "HSE06, without phonons or spin–orbit coupling", "program": "our DFT code", "known_error": "In our tests on three rock-salt chalcogenides of divalent europium, HSE06's gap was 1 to 1.5 eV narrower than the measured one, and we have no test on its other compounds."}, "notes": ["The least direct gap is taken within one spin.", "With divalent europium this gap depends on the code: VASP's is usually about 0.3 eV narrower than our DFT code's.", "HSE06's band edges were sought on its k-mesh, at points where the ground state's bands lie at or near their edges, and where its own levels pointed to a narrower gap. So a place that symmetry doesn't fix is usually taken from those bands, and is only rough.", "HSE06 with spin–orbit coupling isn't set up here for magnets.", "Coordinates of k are in the reciprocal axes of the conventional cell.", "The remaining notes are on the crystal's structure and ground state.", "r²SCAN can make the volume of a compound of divalent Eu 5% too small.", "r²SCAN puts europium's filled 4f states too high, so the real gap may be much wider than r²SCAN's.", "r²SCAN can choose the wrong magnetic order, or give one to a crystal that really has none."], "values": {"band_gap_eV": 1.73, "gap_type": "indirect, but nearly direct", "valence_top_at": "near k = (0.43, 0, −0.52)", "conduction_bottom_at": "Γ", "least_direct_gap_eV": 1.75, "least_direct_gap_at": "Γ", "band_gap_with_spin_orbit_eV": null}, "structure": {"cell": {"a": 10.01, "b": 6.553, "c": 15.227, "beta": 102.5}, "sites": [["Eu", "4e", 0, 0.018, 0.25], ["Eu", "8f", 0.1628, 0.488, 0.5868], ["B", "8f", 0.138, 0.3947, 0.8653], ["S", "8f", 0.0724, 0.1975, 0.9309], ["S", "8f", 0.11, 0.34, 0.3932], ["S", "8f", 0.2227, 0.3037, 0.7787]], "relaxed_in": "r²SCAN", "starting_structure": "a guess, made by putting other elements into another crystal's structure, and relaxing or resizing it with learned potentials"}, "ground_state": {"method": "r²SCAN", "program": "our DFT code", "energy_above_hull_meV_per_atom": 0, "band_gap_eV": 0.1, "magnetic_order": "ferromagnetic"}, "notes_on_the_results": {"notes": ["Both edges belong to the majority spin."]}, "run_times": {"this_property": ["Our DFT code, HSE06 single point with band energies (22 atoms, 16 k-points, bands at 5 k-points, spin-polarised): 2.1 min on 16 vCPUs (Intel Xeon)."]}}